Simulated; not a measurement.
{"formula": "Na3Ce3SnS8", "space_group": "R-3m", "property": "relaxed structure and formation energy", "method": {"name": "r²SCAN+rVV10", "program": "dft", "known_error": "On compounds with a large volume per atom in our tests, it missed measured formation enthalpies by 0.06 eV per atom and volumes by 1.7% on average. Its competing phases and elements may have used any of our builds. Put on one zero, their energies agreed within 0.13 meV per atom in nine of ten, but about one magnetic run in fifty ended in another state."}, "notes": ["A learned potential took the relaxation's first steps, and DFT finished it. No distortion of lower symmetry was looked for, except any that an order of spins or orbitals brings, so the crystal may be unstable against one.", "The values with spin–orbit coupling rest on a further run, with no atom moved and the spins started along c. All the others leave it out.", "The hull is built from a list of measured and predicted phases of these elements, in the same method. Most of those were relaxed by a learned potential and then loosely by DFT, which in a few left the potential's cell as it was.", "The states at the Fermi level are averaged over about 0.1 eV.", "A label such as S1 counts that element's sites, in the structure's order.", "The formation energy is relative to bcc Na, fcc Ce, grey Sn and orthorhombic S₈.", "Our list of phases has no other structure of this formula, so none was compared.", "r²SCAN leaves the 4f electron of trivalent Ce at the Fermi level, which can make an insulator a metal. A partly filled 4f shell has several states in r²SCAN, and a calculation can end in one that is up to 0.1 eV per atom above the lowest.", "r²SCAN+rVV10 can give a metal moments that are too large, or that the real one lacks, and can choose the wrong order.", "The moment on Ce is the spin alone, without the orbital moment, which opposes the spin and is usually larger."], "caution": "Some of these results are doubtful; see the notes after them.", "structure": {"cell": {"a": 8.138, "c": 19.667}, "sites": [["Na", "9d", 0.5, 0, 0.5], ["Ce", "9e", 0.5, 0, 0], ["Sn", "3a", 0, 0, 0], ["S", "6c", 0, 0, 0.2543], ["S", "18h", 0.1781, 0.8219, 0.5915]], "relaxed_in": "r²SCAN+rVV10", "before_relaxation": {"source": "a calculated one from the Alexandria database", "space_group": "R-3m", "cell": {"a": 8.226, "c": 19.708}, "sites": [["Na", "9d", 0.5, 0, 0.5], ["Ce", "9e", 0.5, 0, 0], ["Sn", "3a", 0, 0, 0], ["S", "6c", 0, 0, 0.2555], ["S", "18h", 0.1648, 0.8352, 0.5933]]}}, "values": {"formation_energy_eV_per_atom": -1.737, "energy_above_hull_meV_per_atom": 48, "cohesive_energy_eV_per_atom": 4.71, "band_gap_eV": 0.0, "states_at_fermi_level_per_eV_per_atom": 0.65, "unenhanced_sommerfeld_coefficient_mJ_per_K2_per_mol_of_atoms": 1.53, "density_g_per_cm3": 3.82, "volume_Å3_per_atom": 25.06, "magnetic_order": "antiferromagnetic", "kind_of_order_is_decided_in_this_method": false, "net_moment_μB_per_formula_unit": 0.0, "formation_energy_with_spin_orbit_eV_per_atom": -1.744, "band_gap_with_spin_orbit_eV": 0.0, "states_at_fermi_level_with_spin_orbit_per_eV_per_atom": 0.72, "dimensions_of_bonding": 3, "is_polar": false, "nearest_neighbours_Å": {"Sn–S": 2.64, "Ce–S": 2.82, "Na–S": 2.9}, "neighbours": {"Na": "6 S (4 at 2.90 and 2 at 2.91 Å) [NaS₆ octahedron, angles 82 to 98°]", "Ce": "6 S (2 at 2.82 and 4 at 2.85 Å) [CeS₆ octahedron, angles 80 to 100°]", "Sn": "6 S at 2.64 Å [SnS₆ octahedron]", "S1": "3 Ce at 2.82 Å and 3 Na at 2.91 Å", "S2": "1 Sn at 2.64 Å, 2 Ce at 2.85 Å and 2 Na at 2.90 Å"}, "lowest_mixture_of_other_formulas": [{"formula": "NaCe5S8", "space_group": "I-4", "share_of_atoms": 0.467, "formation_energy_eV_per_atom": -2.329, "structure_is_from": "the Materials Project"}, {"formula": "Na2SnS3", "space_group": "C2/c", "share_of_atoms": 0.4, "formation_energy_eV_per_atom": -1.053, "structure_is_by_analogy": true}, {"formula": "NaCeS2", "space_group": "R-3m", "share_of_atoms": 0.133, "formation_energy_eV_per_atom": -2.076, "structure_is_from": "the Materials Project"}], "energy_above_that_mixture_meV_per_atom": 48}, "notes_on_the_results": {"notes": ["Through its 6 S, Na shares edges with 4 Na, 4 Ce and 2 Sn, and corners with 6 Ce. Through its 6 S, Ce shares edges with 4 Na, 4 Ce and 2 Sn, and corners with 6 Na. Through its 6 S, Sn shares edges with 6 Na and 6 Ce.", "The magnetic order is undecided, since the lowest states are too close to rank with confidence.", "The magnetic order is in doubt, since the runs that ranked the orders may have filled the orbitals differently.", "Any gap is under 0.05 eV, as the valence and conduction bands touch or nearly do."]}, "run_times": {"relaxation_and_ground_state": ["The learned potential PET-MAD, first guess at the structure, which DFT may not use (15 atoms): 14 s on 4 vCPUs (AMD EPYC).", "r²SCAN+rVV10 single point (15 atoms, 3×3×3 k-mesh, spin-polarised): 30 s on 4 vCPUs (Intel Xeon).", "r²SCAN+rVV10 single point, 5 runs (spin-polarised): from 36 s (30 atoms, 64 k-points, light settings) to 2.0 min (30 atoms, 108 k-points) on 16 vCPUs, summing to 5.6 min.", "r²SCAN+rVV10 relaxation, 2 runs (spin-polarised): 39 s (15 atoms, 5×5×5 k-mesh, 7 steps) and 52 s (30 atoms, 60 k-points, 4 steps) on 16 vCPUs.", "r²SCAN+rVV10 single point (15 atoms, 5×5×5 k-mesh, light settings): 57 s on 4 vCPUs (Intel Xeon).", "r²SCAN+rVV10 single point, 5 runs (spin-polarised): from 23 s to 4.1 min (both of those: 15 atoms, 5×5×5 k-mesh, light settings) on 16 vCPUs, summing to 7.5 min.", "r²SCAN+rVV10 relaxation, 2 runs (15 atoms, spin-polarised): 1.8 min (5×5×5 k-mesh, 2 steps) and 4.3 min (6×6×6 k-mesh, 4 steps) on 16 vCPUs.", "r²SCAN+rVV10 single point with band energies (30 atoms, 108 k-points, bands at 120 k-points, spin-polarised): 3.7 min on 16 vCPUs (Intel Xeon).", "r²SCAN+rVV10 single point with density of states (30 atoms, 30 k-points, 240-point k-mesh for the density of states, spin-polarised): 30 min on 16 vCPUs (Intel Xeon).", "r²SCAN+rVV10+SOC single point with density of states (30 atoms, 30 k-points, 240-point k-mesh for the density of states): 1.9 min on 16 vCPUs (AMD EPYC).", "Together these used 15 vCPU-hours."]}}